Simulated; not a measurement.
{"formula": "Y2ZnC", "space_group": "P6_3/mmc", "property": "plasma frequency and Fermi velocity", "method": {"name": "r²SCAN", "program": "The DFT code and BoltzTraP2 26.3.1", "known_error": "In our tests on 28 metals, its plasma frequencies missed the measured ones by 13% in the median and were mostly too high, most of all in the magnets Fe and FeSn, at 1.7 and 2.6 times the measured."}, "notes": ["BoltzTraP2 interpolated the bands from 635 irreducible k-points. The sums over the Fermi surface are at 300 K, without spin–orbit coupling. The plasma frequency is Drude's, unscreened. All electrons are taken to have one mean free path λ, which isn't calculated. Correlations that make electrons heavier are left out.", "These are the figures of the magnetic order that is given, and can change much with that order.", "The remaining notes are on the crystal's structure and ground state.", "r²SCAN can give a metal moments that are too large, or that the real one lacks, and can choose the wrong order."], "structure": {"cell": {"a": 3.629, "c": 14.844}, "sites": [["Y", "4f", "1/3", "2/3", 0.5907], ["Zn", "2c", "1/3", "2/3", 0.25], ["C", "2a", 0, 0, 0]], "relaxed_in": "r²SCAN", "starting_structure": "a calculated one from the Open Quantum Materials Database"}, "values": {"plasma_frequency_eV": 2.69, "rms_fermi_velocity_1e5_m_per_s": 5.44, "resistivity_times_mean_free_path_1e-16_ohm_m2": 37.6, "lowest_plasma_frequency_eV": 0.3, "highest_plasma_frequency_eV": 3.29, "resistivity_times_mean_free_path_along_best_axis_1e-16_ohm_m2": 25.2, "resistivity_times_mean_free_path_along_worst_axis_1e-16_ohm_m2": null}, "ground_state": {"method": "r²SCAN", "program": "dft", "energy_above_hull_meV_per_atom": 121, "magnetic_order": "antiferromagnetic"}, "notes_on_the_results": {"notes": ["The plasma frequency is 3.29 eV in the ab plane and 0.30 along c, with a root mean square of 2.69. On their own k-mesh, these sums have 0.20 states per eV and atom at the Fermi level.", "The resistivity times λ is 25.2 × 10⁻¹⁶ Ω m² in the ab plane and 3400 along c, with a harmonic mean of 37.6. A product of over 999 isn't given as a value, since it is only rough, and the k-mesh's noise can make it far too low."]}, "run_times": {"this_property": ["r²SCAN single point with band energies, 7 runs (8 atoms, 784 k-points, spin-polarised): from 26 s (bands at 63 k-points) to 68 s (bands at 320 k-points) on 16 vCPUs (Intel Xeon), summing to 5.4 min.", "BoltzTraP2, band interpolation and Boltzmann transport, 4 runs (8 atoms, 10 bands): from 6 s (111 irreducible k-points) to 11 s (63 irreducible k-points) on 4 vCPUs (AMD EPYC), summing to 34 s.", "Together these used 88 vCPU-minutes."]}}